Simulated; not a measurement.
{"formula": "Ti6Ge5", "space_group": "Ibam", "property": "surface energy and work function", "of": {"face": "(0 1 0)", "termination": "half a plane of Ge, with Ti at 1.06 Å beneath it as cut"}, "method": {"name": "r²SCAN on a slab", "program": "dft", "known_error": "In our r²SCAN tests, work functions were 0.2 eV too low on average and up to 0.7 (37 faces of 16 crystals), and five elements' mean surface energies within 21% of measurement; compounds' are untested."}, "notes": ["The surface stress is rough: in our test on one face of a metal, it went from 0.8 to 1.9 N/m with the mesh and the thickness.", "The cut leaves half of one plane on each side, and a face that ends in a whole plane can have very different values.", "The cut breaks 29.0 Ti–Ge (2.49 to 2.87 Å), 9.7 Ti–Ti (3.36 Å) and 7.3 Ge–Ge (2.61 to 2.76 Å) bonds per nm², for the two new faces together.", "The slab is bare and stoichiometric. A learned potential (PET-OMat) chose its cut and starting positions, from which r²SCAN relaxed it. A reconstruction may have been missed, and no other thickness was tried."], "values": {"surface_energy_J_per_m2": 1.59, "work_function_eV": 4.45, "tensile_surface_stress_averaged_over_directions_N_per_m": 2.5, "outer_atoms_move_out_from_slab_middle_A": {"Ge": -0.44}}, "structure": {"cell": {"a": 7.932, "b": 16.881, "c": 5.21}, "sites": [["Ti", "8g", 0, 0.3087, 0.25], ["Ti", "8j", 0.1132, 0.142, 0], ["Ti", "8j", 0.242, 0.4372, 0], ["Ge", "4a", 0, 0, 0.25], ["Ge", "8j", 0.0974, 0.5678, 0], ["Ge", "8j", 0.2005, 0.7892, 0]], "relaxed_in": "r²SCAN", "starting_structure": "a measured one from the Crystallography Open Database", "slab": {"atoms": 88, "thickness_A": 16.9, "surface_cell": {"a": 7.93, "b": 10.42, "gamma": 90.0}}}, "ground_state": {"method": "r²SCAN", "program": "dft", "energy_above_hull_meV_per_atom": 15, "magnetic_order": "none"}, "notes_on_the_results": {"notes": ["Another cut of this face gives 1.63 J/m², as the mean of its two sides."]}, "run_times": {"this_property": ["The learned potential PET-OMat, first guess at the structure, which DFT may not use (22 atoms): 9 s on 4 vCPUs (AMD EPYC).", "The learned potential PET-OMat, screening and relaxations of candidate slabs, 3 runs (at most 112 atoms): from 51 s (1 face) to 3.2 min (14 faces) on 16 vCPUs, summing to 5.2 min.", "r²SCAN relaxation in a fixed cell, 4 runs (cell with vacuum): from 6.5 min (44 atoms, 28 k-points, 5 steps) to 28 min (66 atoms, 20 k-points, 6 steps) on 16 vCPUs (AMD EPYC), summing to 65 min.", "r²SCAN single point, 8 runs: from 59 s (22 atoms, 616 k-points) to 15 min (88 atoms, 42 k-points, cell with vacuum) on 16 vCPUs (AMD EPYC), summing to 47 min.", "Together these used 31 vCPU-hours.", "These runs were for 4 cuts of its faces together."]}}